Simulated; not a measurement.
{"formula": "MgCoRh2C", "space_group": "P4/mmm", "property": "altermagnetism and spin splitting", "method": {"name": "r²SCAN", "program": "dft", "known_error": "Its classing of a given order agreed with a second analysis for all 137 antiferromagnets in our tests, so it is as sure as the calculated order and structure."}, "notes": ["The remaining notes are on the crystal's structure and ground state.", "r²SCAN puts the magnetic metals Cr, Fe and Co too low in energy beside many of their compounds, so one that has been made can seem unstable, most of all where that element is among its competing phases.", "r²SCAN can give a metal moments that are too large, or that the real one lacks, and can choose the wrong order."], "values": {"is_altermagnet": false, "largest_spin_moment_within_a_sphere_μB": 1.34}, "structure": {"cell": {"a": 4.043, "c": 3.796}, "sites": [["Mg", "1a", 0, 0, 0], ["Co", "1c", 0.5, 0.5, 0], ["Rh", "2e", 0, 0.5, 0.5], ["C", "1d", 0.5, 0.5, 0.5]], "relaxed_in": "r²SCAN", "starting_structure": "a calculated one from the Alexandria database"}, "ground_state": {"method": "r²SCAN", "program": "dft", "energy_above_hull_meV_per_atom": 38, "magnetic_order": "antiferromagnetic"}, "notes_on_the_results": {"notes": ["In the calculated order, spins are parallel out to 3.80 Å, and opposed in half of the Co–Co pairs at 4.04 Å and in half at 5.55 Å. The real crystal's pattern can be another.", "It isn't an altermagnet, since a translation takes one spin's atoms to the other's, which makes the two spins' bands the same at every k-point. None of the orders that were searched is one."]}}